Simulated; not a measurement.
{"formula": "Ba3YRh2O9", "space_group": "P-3m1", "property": "relaxed structure and formation energy", "method": {"name": "r²SCAN", "program": "dft", "known_error": "On oxides and halides in our tests, it missed measured formation enthalpies by 0.07 eV per atom and volumes by 1% on average. Its competing phases and elements may have used any of our builds. Put on one zero, their energies agreed within 0.13 meV per atom in nine of ten, but about one magnetic run in fifty ended in another state."}, "notes": ["A learned potential took the relaxation's first steps, and DFT finished it. No distortion of lower symmetry was looked for, except any that an order of spins or orbitals brings, so the crystal may be unstable against one.", "The hull is built from a list of measured and predicted phases of these elements, in the same method. Most of those were relaxed by a learned potential and then loosely by DFT, which in a few left the potential's cell as it was.", "In our tests the cohesive energies of 22 transition metals missed by 0.4 eV per atom on average, and a compound carries its elements' errors in proportion.", "The states at the Fermi level are averaged over about 0.1 eV.", "A label such as Ba1 counts that element's sites, in the structure's order.", "The formation energy is relative to bcc Ba, hcp Y (ferromagnetic in r²SCAN, unlike the real metal; the moments lower that metal by about 40 meV per Y atom), fcc Rh and O₂ molecules.", "Our list of phases has no other structure of this formula, so none was compared.", "Without a U, r²SCAN can turn an insulating oxide or halide with moments into a metal.", "The calculation leaves out spin–orbit coupling, which is strong on Rh, and can change or remove the moments, and with them the order and any gap.", "r²SCAN can give a metal moments that are too large, or that the real one lacks, and can choose the wrong order."], "caution": "Some of these results are doubtful; see the notes after them.", "structure": {"cell": {"a": 5.805, "c": 7.141}, "sites": [["Ba", "1a", 0, 0, 0], ["Ba", "2d", "1/3", "2/3", 0.3243], ["Y", "1b", 0, 0, 0.5], ["Rh", "2d", "1/3", "2/3", 0.8411], ["O", "3e", 0.5, 0, 0], ["O", "6i", 0.1769, 0.8231, 0.6813]], "relaxed_in": "r²SCAN", "before_relaxation": {"source": "a calculated one from the Alexandria database", "space_group": "P-3m1", "cell": {"a": 5.884, "c": 7.243}, "sites": [["Ba", "1a", 0, 0, 0], ["Ba", "2d", "1/3", "2/3", 0.323], ["Y", "1b", 0, 0, 0.5], ["Rh", "2d", "1/3", "2/3", 0.8397], ["O", "3e", 0.5, 0, 0], ["O", "6i", 0.1763, 0.8237, 0.6804]]}}, "values": {"formation_energy_eV_per_atom": -2.321, "energy_above_hull_meV_per_atom": 11, "cohesive_energy_eV_per_atom": 5.43, "band_gap_eV": 0.0, "states_at_fermi_level_per_eV_per_atom": 0.32, "unenhanced_sommerfeld_coefficient_mJ_per_K2_per_mol_of_atoms": 0.76, "density_g_per_cm3": 6.78, "volume_Å3_per_atom": 13.89, "magnetic_order": "ferromagnetic", "kind_of_order_is_decided_in_this_method": true, "net_moment_μB_per_formula_unit": 3.0, "dimensions_of_bonding": 3, "is_polar": false, "nearest_neighbours_Å": {"Rh–O": 1.94, "Y–O": 2.2, "Ba–O": 2.86}, "neighbours": {"Ba1": "12 O (6 at 2.89 and 6 at 2.90 Å) [BaO₁₂ cuboctahedron]", "Ba2": "12 O (3 at 2.86, 6 at 2.90 and 3 at 3.00 Å) [BaO₁₂ cuboctahedron]", "Y": "6 O at 2.20 Å [YO₆ octahedron]", "Rh": "6 O (3 at 1.94 and 3 at 2.02 Å) [RhO₆ octahedron]", "O1": "2 Rh at 2.02 Å (180° apart) and 4 Ba (2 at 2.86 and 2 at 2.90 Å)", "O2": "1 Rh at 1.94 Å, 1 Y at 2.20 Å and 4 Ba (1 at 2.89, 2 at 2.90 and 1 at 3.00 Å)"}, "shortest_distances_of_other_pairs_Å": {"Ba–Rh": 3.45, "Ba–Y": 3.57}, "lowest_mixture_of_other_formulas": [{"formula": "Ba2YRhO6", "space_group": "Fm-3m", "share_of_atoms": 0.667, "formation_energy_eV_per_atom": -2.566, "structure_is_from": "Alexandria"}, {"formula": "BaRhO3", "space_group": "Pnma", "share_of_atoms": 0.333, "formation_energy_eV_per_atom": -1.864, "structure_is_from": "our own calculations"}], "energy_above_that_mixture_meV_per_atom": 11}, "notes_on_the_results": {"notes": ["Through its 12 O, Ba1 shares faces with 6 Ba, 2 Y and 6 Rh, and corners with 12 Ba. Through its 12 O, Ba2 shares faces with 6 Ba, 3 Y and 5 Rh, and corners with 12 Ba. Through its 6 O, Y shares faces with 8 Ba, and corners with 6 Rh. Through its 6 O, Rh shares faces with 8 Ba, and corners with 3 Y and 3 Rh (Rh–O–Rh 180°).", "The Rh ions lie on a symmetry axis and, by a rough count from the net moment, may have their d level partly filled. Uniform strains that split it led to no clearly lower state, but no run started from a Jahn–Teller distortion that alternates from ion to ion. So r²SCAN could have missed a gap that needs such a distortion, or an order of the orbitals or charges."]}, "run_times": {"relaxation_and_ground_state": ["The learned potential PET-MAD, first guess at the structure, which DFT may not use (15 atoms): 11 s on 4 vCPUs (Intel Xeon).", "r²SCAN single point, 5 runs (15 atoms): from 10 s (144 k-points, light settings) to 36 s (144 k-points, spin-polarised, light settings) on 4 vCPUs (AMD EPYC), summing to 97 s.", "r²SCAN single point, 14 runs (spin-polarised): from 5 s (15 atoms, 100 k-points, light settings) to 91 s (60 atoms, 144 k-points) on 16 vCPUs (AMD EPYC), summing to 6.0 min.", "r²SCAN relaxation, 4 runs (spin-polarised): from 18 s (15 atoms, 243 k-points, 6 steps) to 63 s (60 atoms, 54 k-points, 6 steps) on 16 vCPUs (AMD EPYC), summing to 2.5 min.", "r²SCAN single point, 2 runs (15 atoms, 100 k-points, spin-polarised, light settings): 38 to 80 s each on 16 vCPUs (AMD EPYC).", "r²SCAN single point with band energies, 2 runs (15 atoms, 576 k-points, spin-polarised): 13 s (bands at 3 k-points) and 23 s (bands at 117 k-points) on 16 vCPUs (AMD EPYC).", "Together these used 3.1 vCPU-hours."]}}